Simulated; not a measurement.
{"material": "amorphous SiO₂/largely crystalline HfO₂ with an oxide layer of 50% B and 50% Ca", "family": "dipole layers between amorphous silica and largely crystalline hafnia", "design": {"dopant": "Ca", "codopant": "B", "share": 50}, "added_cations_1e14_per_cm2": {"B": 3.63, "Ca": 3.63}, "method": "Learned potentials made this structure. NEP89 quenched the two films, and PET-MAD relaxed them, and then, with every mass set to 25 u, melted the middle of the stack at 5000 K, held it at 3200 K for 4.5 ps, cooled it to 1400 K in 9 ps and then to 100 K, and relaxed it. r²SCAN at 500 eV (PAW, Γ point, dipole correction) then relaxed it for up to 12 steps, towards 0.12 eV/Å. Atoms tagged 0 stayed where the potentials put them, and those tagged 2 moved as one body. The undoped stacks' and crystalline oxides' values were calculated beforehand in the DFT code, with the same PAW files. A threshold shift is the vacuum step of a blank, which is the same stack with a layer of HfO₂, less this stack's.", "check_against_measurements": "This method missed its check: for six elements, differences between mean shifts were 0.32 V off, where 0.25 was allowed and predicting no change gives 0.44. That supports a large change's direction, and not its size. The other quantities are unchecked. No measured shift was compared for B. No measured shift was compared for Ca.", "limits": "There is no silicon channel, gate metal or fixed charge, and the layer was put at the interface by hand. The potentials have no explicit long-range electrostatics. PET-MAD's energies favour large dipoles more than r²SCAN's do, so it probably exaggerates differences between layers. The slab's free faces can set its gap. The melt's height is fixed by an assumed volume for each oxide, which the added thickness mostly repeats.", "note": "This is one small glass. Its step scatters from glass to glass by 0.6 to 1.2 V, depending on the layer, so only the mean of many is a prediction. A state's shares are as the DFT code divides it among the atoms, and another division would give other shares.", "zero_of_the_shifts": "The blank only adds HfO₂ to HfO₂, which should shift nothing, yet its vacuum step lies 0.26 ± 0.05 V from that of the stack with no layer, for an unknown cause. So the zero of these shifts is unsure by about that much, and those from the blank were mostly more negative than the measured ones.", "threshold_shift_of_all_cells_V": {"mean": -0.657, "standard_error": 0.076, "cells": 128, "mean_from_the_stack_with_no_layer": -0.392}, "r2SCAN": {"vacuum_step_hafnia_less_silica_eV": -0.123, "slab_gap_eV": 4.131, "highest_filled_state_shares": {"Si": 0.02, "O": 0.94, "Hf": 0.03, "B": 0.0, "Ca": 0.01}, "lowest_empty_state_shares": {"Si": 0.36, "O": 0.62, "Hf": 0.0, "B": 0.0, "Ca": 0.01}, "threshold_shift_V": -0.498, "largest_force_left_eV_per_angstrom": 0.066, "dopants": {"B": {"effective_coordination_number": 3.14, "oxygen_bond_angstrom": 1.398, "share_of_its_oxygens_on_Si": 0.33, "share_of_its_oxygens_on_Hf": 0.67}, "Ca": {"effective_coordination_number": 4.63, "oxygen_bond_angstrom": 2.352, "share_of_its_oxygens_on_Si": 0.65, "share_of_its_oxygens_on_Hf": 0.53}}, "Si_O_Si_bridges": 40, "oxygens_on_one_Si": 16, "O_O_bonds": 0}, "structure_from_the_learned_potentials": {"cell_angstrom": [10.5, 10.5, 29.0], "elements": "Si O O Si Si O O O O Si O O O Si O Si O Si O O O O Si O Si Si Si Si O O Si O O O Si Si Si Si O O O O Si O O O Si O O O O O O O O Si O O O O O O O O O Si O Si O Si O Si O O O Hf O O Hf O Hf Hf Hf O O Hf Hf O Hf O O O Hf O Hf O O O O O Hf Hf O O Hf O Hf O O O O O O Hf Hf O O Hf O O O O O Hf O Hf O O O Hf O Hf O O O Hf Hf O O Hf O O O O B O O O O O B O O O O O Ca B Ca B Ca Ca", "tags": "011110101110101011011100011100110011010010000101001111111101111000100001212211212121211222211211112122212211112111122122121122222212211212112121111111111111111111", "positions_angstrom": [[6.169, 8.598, 8.664], [2.503, 10.227, 10.62], [9.544, 3.109, 9.94], [1.105, 9.369, 10.644], [5.934, 4.43, 12.01], [3.147, 6.063, 6.905], [9.184, 5.325, 11.473], [7.966, 6.501, 6.162], [5.725, 8.177, 10.143], [9.076, 10.132, 11.4], [7.136, 3.595, 11.187], [3.481, 0.656, 8.325], [4.281, 4.142, 11.887], [1.668, 5.991, 7.596], [9.772, 0.238, 16.607], [1.436, 3.488, 6.296], [3.752, 8.759, 14.897], [3.416, 9.476, 16.353], [7.749, 8.847, 8.856], [6.362, 7.959, 14.908], [5.015, 0.95, 10.362], [3.82, 6.764, 10.805], [9.06, 3.06, 6.642], [9.16, 4.525, 7.286], [2.323, 1.757, 8.513], [8.872, 3.793, 11.289], [2.808, 4.521, 12.572], [2.251, 6.647, 10.639], [2.502, 4.258, 5.283], [5.231, 5.897, 5.505], [9.148, 8.182, 9.359], [6.121, 6.021, 11.775], [0.892, 1.212, 9.034], [1.892, 6.64, 9.075], [5.202, 7.314, 11.388], [0.154, 3.26, 13.716], [6.396, 6.218, 6.649], [5.224, 8.839, 14.16], [6.425, 4.864, 7.586], [9.197, 1.808, 7.675], [7.533, 5.101, 14.863], [5.918, 7.503, 7.505], [6.14, 3.351, 7.009], [2.119, 2.193, 6.96], [5.834, 2.175, 8.079], [2.861, 2.373, 9.956], [3.899, 4.96, 5.933], [4.969, 8.253, 12.652], [10.445, 3.09, 5.702], [4.702, 3.563, 6.26], [3.153, 5.424, 13.891], [3.244, 8.432, 17.563], [1.452, 7.901, 11.311], [9.556, 2.893, 12.535], [1.862, 5.351, 11.506], [3.429, 1.102, 10.89], [6.225, 3.722, 13.439], [9.041, 0.583, 10.047], [7.493, 2.953, 6.127], [3.703, 1.343, 12.412], [8.925, 8.452, 11.006], [0.171, 8.944, 9.312], [4.622, 10.453, 16.681], [9.209, 6.753, 8.493], [0.376, 6.528, 6.675], [5.028, 0.92, 8.744], [0.205, 10.129, 11.785], [9.854, 1.72, 9.158], [5.696, 10.062, 8.244], [9.309, 6.097, 7.045], [1.32, 4.409, 7.656], [4.1, 5.413, 17.312], [7.328, 10.192, 21.899], [0.682, 0.404, 18.502], [2.074, 2.456, 23.665], [5.578, 3.828, 22.189], [9.093, 8.99, 20.016], [10.071, 4.731, 14.288], [3.83, 6.411, 23.292], [2.017, 8.582, 20.071], [2.078, 3.826, 22.192], [7.192, 6.741, 16.314], [9.077, 9.078, 22.192], [5.618, 8.561, 19.919], [5.58, 5.266, 23.716], [7.128, 2.494, 19.588], [0.169, 7.784, 19.592], [7.326, 7.666, 21.708], [0.33, 6.413, 23.292], [0.325, 7.665, 21.708], [9.078, 7.707, 23.665], [7.367, 6.071, 18.342], [3.781, 7.904, 19.391], [5.579, 0.016, 23.715], [0.082, 7.103, 16.298], [2.94, 1.697, 18.22], [4.255, 3.844, 17.696], [9.245, 3.673, 20.093], [2.075, 7.706, 23.667], [0.113, 8.736, 17.65], [2.077, 9.077, 22.193], [7.329, 6.412, 23.291], [3.822, 7.665, 21.709], [2.829, 5.605, 16.274], [0.328, 1.163, 23.29], [0.328, 10.19, 21.902], [1.646, 1.684, 16.716], [5.618, 3.8, 20.164], [0.342, 6.27, 18.201], [3.24, 2.124, 15.638], [0.324, 2.414, 21.706], [9.131, 7.713, 15.165], [5.494, 1.677, 18.812], [8.675, 1.988, 16.968], [9.114, 5.054, 18.574], [9.078, 0.016, 23.715], [3.821, 2.414, 21.706], [5.019, 1.901, 16.748], [0.329, 4.942, 21.902], [2.078, 0.015, 23.716], [1.943, 3.403, 20.074], [5.575, 2.458, 23.661], [8.781, 1.36, 19.109], [7.491, 7.816, 19.405], [2.08, 5.264, 23.717], [3.828, 1.164, 23.29], [9.075, 2.458, 23.661], [3.828, 4.941, 21.902], [5.575, 7.707, 23.664], [9.078, 3.828, 22.19], [1.995, 10.266, 16.043], [7.328, 1.164, 23.288], [3.827, 10.19, 21.902], [0.149, 2.944, 17.73], [3.762, 6.055, 18.79], [5.577, 9.078, 22.191], [3.834, 2.936, 19.493], [7.323, 2.417, 21.705], [7.005, 1.144, 16.504], [0.167, 2.135, 19.576], [9.079, 5.266, 23.715], [9.109, 6.494, 19.988], [7.329, 4.943, 21.9], [9.216, 5.459, 16.449], [2.49, 5.941, 14.991], [5.929, 3.425, 15.707], [1.393, 6.762, 14.828], [1.695, 3.407, 13.02], [8.096, 0.036, 12.549], [5.782, 10.328, 14.104], [10.491, 10.123, 17.597], [5.345, 6.132, 16.622], [0.566, 2.113, 14.8], [8.769, 3.197, 15.448], [7.57, 8.401, 17.468], [7.755, 3.526, 18.008], [9.919, 6.744, 12.893], [8.928, 4.555, 15.248], [6.191, 1.267, 12.555], [6.549, 4.055, 14.746], [2.305, 0.841, 13.927], [7.758, 9.771, 15.395]]}, "structure_after_r2SCAN": {"cell_angstrom": [10.5, 10.5, 29.0], "elements": "Si O O Si Si O O O O Si O O O Si O Si O Si O O O O Si O Si Si Si Si O O Si O O O Si Si Si Si O O O O Si O O O Si O O O O O O O O Si O O O O O O O O O Si O Si O Si O Si O O O Hf O O Hf O Hf Hf Hf O O Hf Hf O Hf O O O Hf O Hf O O O O O Hf Hf O O Hf O Hf O O O O O O Hf Hf O O Hf O O O O O Hf O Hf O O O Hf O Hf O O O Hf Hf O O Hf O O O O B O O O O O B O O O O O Ca B Ca B Ca Ca", "tags": "011110101110101011011100011100110011010010000101001111111101111000100001212211212121211222211211112122212211112111122122121122222212211212112121111111111111111111", "positions_angstrom": [[6.169, 8.598, 8.664], [2.485, 10.252, 10.599], [9.502, 3.124, 9.882], [1.111, 9.364, 10.636], [5.83, 4.35, 11.926], [3.147, 6.063, 6.905], [9.055, 5.309, 11.411], [7.966, 6.501, 6.162], [5.728, 8.133, 10.13], [9.073, 10.121, 11.401], [7.026, 3.573, 11.042], [3.481, 0.656, 8.325], [4.164, 4.115, 11.858], [1.668, 5.991, 7.596], [9.54, 0.135, 16.482], [1.436, 3.488, 6.296], [3.534, 8.636, 14.772], [3.171, 9.366, 16.216], [7.749, 8.847, 8.856], [6.134, 7.817, 14.827], [4.992, 0.958, 10.364], [3.823, 6.642, 10.676], [9.06, 3.06, 6.642], [9.16, 4.525, 7.286], [2.323, 1.757, 8.513], [8.746, 3.783, 11.198], [2.677, 4.458, 12.536], [2.244, 6.627, 10.632], [2.502, 4.258, 5.283], [5.231, 5.897, 5.505], [9.149, 8.182, 9.357], [6.056, 5.949, 11.765], [0.892, 1.212, 9.034], [1.892, 6.64, 9.075], [5.152, 7.234, 11.33], [-0.036, 3.206, 13.623], [6.396, 6.218, 6.649], [5.022, 8.722, 14.079], [6.425, 4.864, 7.586], [9.197, 1.808, 7.675], [7.292, 5.004, 14.777], [5.918, 7.503, 7.505], [6.14, 3.351, 7.009], [2.119, 2.193, 6.96], [5.834, 2.175, 8.079], [2.862, 2.397, 9.936], [3.899, 4.96, 5.933], [4.794, 8.163, 12.563], [10.445, 3.09, 5.702], [4.702, 3.563, 6.26], [2.99, 5.336, 13.874], [3.003, 8.342, 17.445], [1.512, 7.917, 11.297], [9.381, 2.847, 12.434], [1.784, 5.346, 11.476], [3.406, 1.121, 10.891], [6.156, 3.564, 13.308], [9.054, 0.577, 10.051], [7.493, 2.953, 6.127], [3.627, 1.355, 12.418], [8.938, 8.439, 11.0], [0.169, 8.942, 9.308], [4.382, 10.341, 16.522], [9.209, 6.753, 8.493], [0.376, 6.528, 6.675], [5.028, 0.92, 8.744], [0.207, 10.12, 11.785], [9.854, 1.72, 9.158], [5.696, 10.062, 8.244], [9.309, 6.097, 7.045], [1.32, 4.409, 7.656], [3.774, 5.318, 17.224], [7.022, 10.05, 21.776], [0.42, 0.279, 18.388], [1.769, 2.314, 23.542], [5.273, 3.686, 22.066], [8.786, 8.862, 19.889], [9.864, 4.654, 14.225], [3.524, 6.269, 23.169], [1.711, 8.473, 19.95], [1.772, 3.684, 22.069], [6.884, 6.578, 16.246], [8.772, 8.936, 22.069], [5.319, 8.443, 19.803], [5.275, 5.124, 23.592], [6.844, 2.366, 19.463], [-0.129, 7.669, 19.481], [7.021, 7.524, 21.585], [0.024, 6.271, 23.169], [0.019, 7.523, 21.584], [8.772, 7.565, 23.542], [7.058, 5.92, 18.25], [3.48, 7.804, 19.291], [5.274, -0.126, 23.592], [-0.126, 6.959, 16.201], [2.713, 1.545, 18.069], [3.923, 3.741, 17.567], [8.953, 3.538, 19.97], [1.769, 7.564, 23.544], [-0.145, 8.613, 17.518], [1.771, 8.935, 22.07], [7.024, 6.27, 23.168], [3.517, 7.523, 21.586], [2.477, 5.569, 16.216], [0.022, 1.021, 23.167], [0.022, 10.048, 21.778], [1.393, 1.567, 16.592], [5.321, 3.662, 20.032], [0.072, 6.146, 18.12], [2.984, 2.015, 15.506], [0.018, 2.272, 21.582], [8.968, 7.592, 15.044], [5.226, 1.554, 18.675], [8.414, 1.876, 16.846], [8.838, 4.931, 18.473], [8.772, -0.126, 23.592], [3.516, 2.272, 21.583], [4.75, 1.786, 16.62], [0.024, 4.8, 21.779], [1.773, -0.127, 23.593], [1.65, 3.24, 19.938], [5.27, 2.315, 23.538], [8.496, 1.24, 18.962], [7.19, 7.675, 19.305], [1.775, 5.122, 23.594], [3.523, 1.021, 23.167], [8.77, 2.315, 23.538], [3.523, 4.799, 21.779], [5.27, 7.565, 23.54], [8.773, 3.686, 22.066], [1.757, 10.154, 15.888], [7.023, 1.022, 23.165], [3.522, 10.048, 21.779], [-0.106, 2.823, 17.618], [3.451, 5.954, 18.702], [5.272, 8.936, 22.068], [3.546, 2.8, 19.366], [7.018, 2.275, 21.582], [6.758, 1.032, 16.358], [-0.117, 2.006, 19.461], [8.774, 5.124, 23.592], [8.81, 6.366, 19.879], [7.023, 4.801, 21.776], [8.967, 5.344, 16.358], [2.249, 5.889, 14.898], [5.663, 3.314, 15.563], [1.169, 6.713, 14.659], [1.513, 3.366, 12.928], [8.073, -0.012, 12.542], [5.625, 10.192, 14.021], [10.246, 9.998, 17.471], [5.022, 6.015, 16.516], [0.349, 2.036, 14.68], [8.526, 3.104, 15.332], [7.306, 8.245, 17.363], [7.48, 3.4, 17.882], [9.753, 6.7, 12.891], [8.695, 4.464, 15.162], [6.14, 1.188, 12.589], [6.353, 3.924, 14.638], [2.069, 0.76, 13.779], [7.558, 9.606, 15.353]]}, "run_times": ["melt and quench of 2 cells with the learned potential PET-MAD, 64 runs (162 atoms): 2,116 to 6,489 s each on 4 vCPUs (AMD EPYC, Intel Xeon).", "r²SCAN relaxation, 128 runs (162 atoms): 113 to 1,052 s each on 16 vCPUs (AMD EPYC, Intel Xeon).", "HSE06 single point, 4 runs (162 atoms): 430 to 796 s each on 16 vCPUs (AMD EPYC, Intel Xeon)."]}